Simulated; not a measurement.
{"formula": "Mg5ZrPd6", "space_group": "Immm", "property": "relaxed structure and formation energy", "method": {"name": "r²SCAN", "program": "dft", "known_error": "On alloys and other crystals with few anions or none in our tests, it missed measured formation enthalpies by 0.05 eV per atom and volumes by 1.5% on average. Its competing phases and elements may have used any of our builds. Put on one zero, their energies agreed within 0.13 meV per atom in nine of ten, but about one magnetic run in fifty ended in another state."}, "notes": ["A learned potential took the relaxation's first steps, and DFT finished it. No distortion of lower symmetry was looked for, except any that an order of spins or orbitals brings, so the crystal may be unstable against one.", "The hull is built from a list of measured and predicted phases of these elements, in the same method. Most of those were relaxed by a learned potential and then loosely by DFT, which in a few left the potential's cell as it was.", "In our tests the cohesive energies of 22 transition metals missed by 0.4 eV per atom on average, and a compound carries its elements' errors in proportion.", "The states at the Fermi level are averaged over about 0.1 eV.", "A label such as Mg1 counts that element's sites, in the structure's order.", "The formation energy is relative to hcp Mg, ω-Zr (lower in r²SCAN than its usual form) and fcc Pd (ferromagnetic in r²SCAN, unlike the real metal; the moments lower that metal by about 10 meV per Pd atom).", "Our list of phases has no other structure of this formula, so none was compared."], "values": {"formation_energy_eV_per_atom": -0.709, "energy_above_hull_meV_per_atom": 2, "cohesive_energy_eV_per_atom": 3.95, "band_gap_eV": 0.0, "states_at_fermi_level_per_eV_per_atom": 0.43, "unenhanced_sommerfeld_coefficient_mJ_per_K2_per_mol_of_atoms": 1.01, "density_g_per_cm3": 7.21, "volume_Å3_per_atom": 16.34, "magnetic_order": "none", "dimensions_of_bonding": 3, "is_polar": false, "nearest_neighbours_Å": {"Zr–Pd": 2.74, "Mg–Pd": 2.75}, "neighbours": {"Mg1": "8 Pd (4 at 2.75 and 4 at 2.77 Å), 2 Zr at 3.16 Å and 4 Mg at 3.22 Å", "Mg2": "8 Pd (2 at 2.75, 4 at 2.78 and 2 at 2.79 Å), 4 Mg (2 at 3.16 and 2 at 3.19 Å) and 2 Zr at 3.24 Å", "Mg3": "8 Pd (2 at 2.75, 2 at 2.76 and 4 at 2.79 Å) and 6 Mg (2 at 3.16, 2 at 3.19 and 2 at 3.22 Å)", "Zr": "8 Pd (4 at 2.74 and 4 at 2.79 Å) and 6 Mg (2 at 3.16 and 4 at 3.24 Å)", "Pd1": "6 Mg (2 at 2.75, 2 at 2.77 and 2 at 2.79 Å), 2 Zr at 2.79 Å and 6 Pd (1 at 3.13, 1 at 3.19 and 4 at 3.21 Å)", "Pd2": "1 Zr at 2.74 Å, 7 Mg at 2.75 to 2.79 Å and 6 Pd at 3.14 to 3.23 Å"}, "lowest_mixture_of_other_formulas": [{"formula": "MgPd", "space_group": "Pm-3m", "share_of_atoms": 0.667, "formation_energy_eV_per_atom": -0.717, "structure_is_from": "the Materials Project"}, {"formula": "MgZrPd2", "space_group": "Fm-3m", "share_of_atoms": 0.333, "formation_energy_eV_per_atom": -0.7, "structure_is_from": "the Materials Project"}], "energy_above_that_mixture_meV_per_atom": 2}, "structure": {"cell": {"a": 4.577, "b": 6.321, "c": 13.556}, "sites": [["Mg", "2a", 0, 0, 0], ["Mg", "4i", 0, 0, 0.3313], ["Mg", "4j", 0.5, 0, 0.1669], ["Zr", "2d", 0.5, 0, 0.5], ["Pd", "4h", 0, 0.2521, 0.5], ["Pd", "8l", 0, 0.2513, 0.1657]], "relaxed_in": "r²SCAN", "before_relaxation": {"source": "a calculated one from the Alexandria database", "space_group": "Immm", "cell": {"a": 4.589, "b": 6.404, "c": 13.657}, "sites": [["Mg", "2a", 0, 0, 0], ["Mg", "4i", 0, 0, 0.3323], ["Mg", "4j", 0.5, 0, 0.1667], ["Zr", "2d", 0.5, 0, 0.5], ["Pd", "4h", 0, 0.2538, 0.5], ["Pd", "8l", 0, 0.2512, 0.1665]]}}, "notes_on_the_results": {"notes": ["The relaxed crystal is itself among the listed phases, one from Alexandria.", "No lower state came from starting with parallel spins."]}, "run_times": {"relaxation_and_ground_state": ["The learned potential PET-MAD, first guess at the structure, which DFT may not use (12 atoms): 9 s on 4 vCPUs (Intel Xeon).", "r²SCAN single point, 4 runs (12 atoms): from 12 s (160 k-points, light settings) to 21 s (160 k-points, spin-polarised, light settings) on 4 vCPUs (AMD EPYC), summing to 69 s.", "r²SCAN single point (12 atoms, 480 k-points): 12 s on 16 vCPUs (AMD EPYC).", "r²SCAN relaxation, 2 runs (12 atoms, 5 steps): 12 s (192 k-points) and 19 s (480 k-points) on 16 vCPUs (AMD EPYC).", "r²SCAN single point with band energies (12 atoms, 240 k-points, bands at 220 k-points): 12 s on 16 vCPUs (AMD EPYC).", "Together these used 20 vCPU-minutes."]}}